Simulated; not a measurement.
{"material": "amorphous Zr₇₈La₂₂ oxide", "nominal_atomic_percent": {"La": 7.61, "O": 65.4, "Zr": 26.99}, "how_its_cells_were_made": "The learned potential PET-MAD-S 1.6 cooled 6 melts of about 103 atoms (starting temperature 3600 to 4400 K) at 80 to 97 K/ps, with its pressure corrected to DFT's, to 45% of their starting temperature, and then to 300 K in a few ps. VASP, in r²SCAN+rVV10 without spin, then relaxed each glass's atoms and volume at 0 K. Springs kept the hot anions from pairing. So fast a quench leaves more disorder than a real glass has, and the composition may really crystallise or unmix.", "cells": 6, "density": {"method": "The volume that VASP's r²SCAN+rVV10 gave after the learned potential's quench.", "known_error": "It was 4% from the measured density (root mean square) in 45 oxide glasses and dense films.", "g_per_cm3": 5.75}, "thermal_conductivity": {"method": "Calculated by the harmonic theory of Allen and Feldman, in r²SCAN+rVV10 without spin, by our plane-wave PAW DFT code. That relaxed each cell's atoms again at its volume, to 0.003 eV/Å, and found its force constants by perturbation theory, at 500 eV and Γ. They were interpolated to 4×4×4 wavevectors, with the long-ranged forces of the Born charges. A mode's diffusivity sums its couplings to the others by the heat flux, and we gave that sum's delta function a Gaussian's standard deviation of 1 to 1.1 meV, which is four spacings of the lower half of the modes. The modes have Bose–Einstein statistics, and the structure is frozen at every temperature. Anharmonicity, the long free paths of sound waves, any electrons' heat and a film's interfaces are left out.", "known_error": "It usually reads low, and it failed its check on films. For about 55 bulk oxide glasses at room temperature, it gave a median 0.8 of the measured value, and 0.65 to 1.1 for eight in ten. About a quarter of those were measured as diffusivities, which we multiplied by our own heat capacities. For 19 oxide and nitride films the median was 0.8 too, but that range was 0.5 to 1.6, and it predicted the changes between one laboratory's films no better than assuming none. In–Zn and In–Ga–Zn oxides read 0.45 to 0.75, and no oxide of Hf or Zr could be checked. Other temperatures are nearly unchecked, and the cold values can be much lower still, as Si₃N₄'s was at 100 K.", "numerical_tests": "In tests on three to fourteen oxide cells each, other k-points, a higher cutoff or HSE06 moved the value at 300 K by under 2%. Twice the atoms moved Al₂O₃'s by 2%, and SiO₂'s by −1 ± 8%. VASP's force constants, with our own sum, agreed within 3% in two cells.", "cautions": ["Some of these results are doubtful; see the notes after them."], "at_300_k_w_per_m_k": 0.935, "its_standard_error_over_the_cells": 0.02, "by_cell_at_300_k_w_per_m_k": {"1": 0.975, "2": 0.866, "3": 0.93, "4": 0.904, "5": 0.984, "6": 0.953}, "thermal_diffusivity_at_300_k_mm2_per_s": 0.384, "by_temperature_w_per_m_k": {"100 K": 0.463, "150 K": 0.65, "200 K": 0.782, "250 K": 0.873, "300 K": 0.935, "400 K": 1.01, "500 K": 1.05, "600 K": 1.08}, "notes_on_the_results": {"cautions": ["In cells 3 and 4, some interpolated modes away from Γ are imaginary, and are left out."]}}, "minimum_thermal_conductivity": {"method": "Cahill and Pohl's formula, for comparison, with the speeds of sound from Voigt's averages of VASP's r²SCAN+rVV10 elastic constants. For those a learned potential proposed how the ions follow a strain.", "known_error": "For about 75 oxides and nitrides, the value at 300 K was a median 1.0 times the measured one, and 0.7 to 1.6 for eight in ten. Such cells' Young's moduli average about a fifth under the measured ones, so the speeds are probably a tenth low.", "longitudinal_and_transverse_speeds_km_per_s": [5.43, 2.81], "at_300_k_w_per_m_k": 0.97, "at_high_temperature_w_per_m_k": 1.1}, "thermodynamics": {"method": "Our harmonic sums over the same r²SCAN+rVV10 modes of our DFT code, at constant volume.", "known_error": "They weren't checked against measurements. They leave out anharmonicity, expansion, the glass transition and the configurational entropy.", "heat_capacity_j_per_g_k": {"100 K": 0.174, "150 K": 0.267, "200 K": 0.337, "250 K": 0.388, "300 K": 0.424, "400 K": 0.469, "500 K": 0.493, "600 K": 0.508}, "vibrational_entropy_at_300_k_j_per_k_and_mole_of_atoms": 20.3, "zero_point_energy_mev_per_atom": 64.2}, "vibrations": {"method": "Our sums over the same harmonic r²SCAN+rVV10 modes and Allen–Feldman diffusivities of our DFT code, with the cells pooled. A participation ratio is 1 where all atoms share a mode's energy equally.", "known_error": "They weren't checked against measurements. In four cells of various glasses, VASP's wavenumbers agreed within about 5 cm⁻¹ (root mean square). So small a cell describes the lowest band poorly, and overstates a localised mode's participation ratio.", "columns": ["per cent of the modes", "their mean diffusivity in mm²/s", "per cent of the conductivity at 300 K", "their mean participation ratio at Γ", "per cent of the infrared intensity at Γ, by the Born charges of every cell"], "by_wavenumber_per_cm": {"0 to 50": [1.5, 1.051, 5.3, 0.21, 0.2], "50 to 100": [6.8, 0.562, 12.6, 0.22, 1.1], "100 to 150": [9.7, 0.472, 14.8, 0.29, 2.7], "150 to 200": [9.3, 0.43, 12.7, 0.38, 5.5], "200 to 250": [9.2, 0.368, 10.3, 0.41, 9.0], "250 to 300": [8.9, 0.335, 8.7, 0.43, 12.1], "300 to 350": [8.5, 0.321, 7.5, 0.43, 15.6], "350 to 400": [8.0, 0.329, 6.8, 0.4, 16.2], "400 to 450": [8.0, 0.328, 6.3, 0.39, 13.0], "450 to 500": [7.6, 0.3, 5.0, 0.36, 9.2], "500 to 550": [6.7, 0.285, 3.9, 0.33, 6.7], "550 to 600": [4.5, 0.282, 2.4, 0.29, 3.7], "600 to 650": [3.1, 0.256, 1.3, 0.26, 1.7], "650 to 700": [3.4, 0.246, 1.2, 0.27, 1.6], "700 to 750": [3.2, 0.215, 0.9, 0.21, 1.2], "750 to 800": [1.5, 0.106, 0.2, 0.1, 0.5], "800 to 850": [0.1, 0.009, 0.0, 0.02, 0.0]}}, "dielectric_response": {"method": "Perturbation theory in r²SCAN+rVV10 by our DFT code, on a shifted 2×2×2 mesh, with the ions' part from the harmonic modes at Γ. One soft mode can dominate that part in a cell, so these are medians over every cell.", "known_error": "These weren't themselves checked against measurements. In 356 oxide cells both constants were a median 2% above those of a method in VASP, whose static constant erred by about 25% against measured oxides. That one was 1.6 to 1.8 times too high for five of nine films with much La or Zr, and only 0.4 to 0.6 of the four highest measured constants, those of Nb₂O₅, SrTa₂O₆, LaLuO₃ and a bismuth borate.", "electronic_dielectric_constant": 4.6, "static_dielectric_constant": 26.1, "mean_born_charges_e": {"La": 4.33, "O": -2.6, "Zr": 5.09}}, "run_times": ["r²SCAN+rVV10 relaxation, perturbation theory with a field and Allen–Feldman sums in our DFT code, 6 runs (101 to 104 atoms): 563 to 796 s each on 16 vCPUs (AMD EPYC)."]}